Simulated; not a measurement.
{"formula": "Mn2VGa", "space_group": "Fm-3m", "property": "relaxed structure and ground state", "method": {"name": "BLYP", "program": "dft", "in_general": "The crystal is relaxed with density functional theory in a plane-wave PAW code, using BLYP, a GGA functional, with spin. DFT starts from a learned potential's guess (PET-MAD or PET-OMat) where that lies near the starting structure, and from the starting structure too where the guess goes far. A few collinear magnetic orders are tried wherever a moment survives, and the relaxation keeps the starting symmetry unless such an order lowers it. All this is at 0 K, for perfectly ordered crystals, without zero-point energy, spin–orbit coupling, a Hubbard U or long-range dispersion forces."}, "values": {"volume_Å3_per_atom": 12.77, "density_g_per_cm3": 7.49, "formation_energy_eV_per_atom": -0.13, "band_gap_eV": 0.0, "magnetic_order": "ferrimagnetic", "net_spin_moment_μB_per_formula_unit": 1.97, "largest_atomic_spin_moment_μB": 1.42}, "structure": {"cell": {"a": 5.89}, "sites": [["Mn", "8c", 0.25, 0.25, 0.25], ["V", "4a", 0, 0, 0], ["Ga", "4b", 0.5, 0.5, 0.5]], "relaxed_in": "BLYP", "starting_structure": "a calculated one from the Materials Project", "before_relaxation": {"space_group": "Fm-3m", "cell": {"a": 6.058}, "sites": [["Mn", "8c", 0.25, 0.25, 0.25], ["V", "4a", 0, 0, 0], ["Ga", "4b", 0.5, 0.5, 0.5]]}}, "notes_on_the_results": {"notes": ["Relaxed Mn₂VGa: space group Fm-3m, 4 atoms in the primitive cell, 12.77 Å³ per atom, 7.49 g/cm³", "Neighbours: Mn has 4 V at 2.55 Å, 4 Ga at 2.55 Å and 6 Mn at 2.94 Å. V has 8 Mn at 2.55 Å and 6 Ga at 2.94 Å. Ga has 8 Mn at 2.55 Å and 6 V at 2.94 Å.", "Formation energy: −0.130 eV per atom, from α-Mn (space group I-43m, taken as ferrimagnetic, unlike the real metal), bcc V (space group Im-3m) and α-Ga (space group Cmce).", "Magnetism: ferrimagnetic, with a net moment of 1.97 μB per formula unit (μ₀M = 0.450 T). Spins are opposed in all of the Mn–V pairs at 2.55 Å and in none of the Mn–Mn pairs at 2.94 Å. The moments within atomic spheres, whose radii are about 0.4 of each atom's shortest bond and so grow with it, are Mn 1.42, V −0.81 μB.", "This is the lowest state found from 14 collinear starts. On the structure relaxed from parallel spins, rougher runs with fewer k-points give the states these energies in meV per Mn or V atom, by the share of pairs that are opposed: this order (all of Mn–V at 2.55 Å and none of Mn–Mn at 2.94 Å), 0; 3/4 of Mn–V at 2.55 Å and half of Mn–Mn at 2.94 Å (0.3 μB on V), +50; 2/3 of Mn–Mn at 2.94 Å (no moment on V), +59. Some spins of a parallel start turned over by themselves, so there is no relaxed parallel state to compare with. The list leaves out further states, from +83 up.", "Band gap (BLYP): none, so it is a metal. The density of states at the Fermi level, averaged over about 0.1 eV, is 0.86 per eV per atom. Its spin polarisation is 94%, in favour of the minority spin. It isn't a half-metal: the majority spin has a gap of 0.07 eV, but the Fermi level lies 0.22 eV below it."]}, "run_times": {"this_calculation": ["BLYP single point, 8 runs (spin-polarised): from 4 s (4 atoms, 6×6×6 k-mesh) to 29 s (8 atoms, 432 k-points, light settings) on 4 vCPUs, summing to 2.0 min.", "BLYP single point (8 atoms, 432 k-points, spin-polarised, light settings): 13 s on 16 vCPUs (AMD EPYC).", "BLYP relaxation, 3 runs (spin-polarised): from 17 s (4 atoms, 9×9×9 k-mesh, 5 steps) to 23 s (4 atoms, 16×16×16 k-mesh, 4 steps) on 4 vCPUs, summing to 61 s.", "BLYP single point, 11 runs: from 5 s (4 atoms, 9×9×9 k-mesh, light settings) to 23 s (8 atoms, 864 k-points, spin-polarised) on 4 vCPUs, summing to 1.7 min.", "BLYP single point with band energies, 3 runs (4 atoms, 16×16×16 k-mesh, spin-polarised): from 8 s (bands at 5 k-points) to 12 s (bands at 2 k-points) on 4 vCPUs, summing to 31 s.", "Together these used 25 vCPU-minutes."]}}